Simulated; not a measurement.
{"formula": "EuTl2", "space_group": "P6_3/mmc", "property": "phonon spectrum", "method": {"name": "harmonic phonons by finite displacements in r²SCAN", "program": "The DFT code for the forces and phonopy 4.13 for the dynamical matrices, with our own scripts for the force constants, their interpolation and the sums", "known_error": "In our tests on crystals that r²SCAN makes magnetic metals, the highest optical frequency at Γ, without any longitudinal shift, was typically 4% from the measured one and at worst 19% (12 crystals), but it gave a stable ferromagnet (hcp Co) a large imaginary mode in two programs. Those tests had phonopy's usual interpolation, and not this one, which hasn't been tested against measurement. It's least sure for the softest sound waves, which it can make too stiff or too soft, and so for the displacements, above all in layers, chains or molecules."}, "notes": ["The force constants are from frozen waves at 6 distinct wavevectors, on a superlattice that is at least 10 Å across. One 10.5 Å across wasn't run, since it might have passed our limits on one calculation's memory, time or number of runs.", "Its magnetic state has less symmetry than its space group, as has any distortion that comes with it, which can split modes, and where it makes two kinds of one named point, the softer is listed.", "The electrons are smeared by 0.15 eV, which weakens any anomaly that comes from the Fermi surface.", "The sums over the modes are given whether or not the crystal survives to each temperature, and leave out anharmonicity, thermal expansion, the electrons' part and the spins' part.", "The k-points can move a metal's low modes far: in our tests a denser mesh raised one by half in one metal, and made a large imaginary one real in another.", "An instability that the Fermi surface causes between the calculated wavevectors could be missed, as could a weak one to a uniform strain.", "The Debye temperature is that of a Debye spectrum with the same mean frequency, and can lie far from the usual one, which rests on the sound waves.", "The vibrations are calculated without spin–orbit coupling, which can shift them with such heavy atoms.", "The remaining notes are on the crystal's structure and ground state.", "r²SCAN puts Eu's filled 4f levels too high, which narrows the gap of a compound of divalent Eu or closes it, and its volume can be 5% too small.", "r²SCAN can choose the wrong magnetic order in a metal."], "caution": "Some of these results are doubtful; see the notes after them.", "values": {"has_imaginary_modes": false, "highest_frequency_cm-1": 115, "optical_frequencies_at_gamma_cm-1": [46, 46, 57, 63, 64, 68, 71, 82, 84, 84, 88, 105, 106, 110, 111], "frequencies_at_zone_boundary_cm-1": {"M": [22, 28, 37, 42, 43, 48, 51, 55, 68, 80, 81, 87, 87, 93, 100, 103, 106, 115], "A": [31, 31, 31, 31, 40, 40, 68, 68, 75, 75, 75, 75, 81, 81, 109, 109, 109, 109], "L": [31, 31, 33, 33, 44, 44, 62, 62, 69, 69, 84, 84, 93, 93, 100, 100, 111, 111]}, "dispersion_cm-1": {"(ζ, 0, 0)": {"ζ = 0": [0, 0, 0, 47, 47, 57, 63, 64, 68, 71, 82, 84, 84, 88, 105, 106, 110, 111], "ζ = 1/8*": [9, 15, 25, 44, 46, 56, 58, 62, 66, 74, 78, 84, 88, 88, 105, 106, 109, 111], "ζ = 1/4*": [16, 27, 37, 42, 45, 54, 58, 59, 64, 65, 82, 84, 88, 91, 104, 106, 107, 112], "ζ = 3/8*": [20, 30, 34, 41, 43, 54, 55, 57, 66, 70, 81, 88, 89, 92, 102, 103, 106, 114], "ζ = 1/2": [22, 28, 37, 42, 43, 48, 51, 55, 68, 80, 81, 87, 87, 93, 100, 103, 106, 115]}, "(ζ, ζ, 0)": {"ζ = 0": [0, 0, 0, 47, 47, 57, 63, 64, 68, 71, 82, 84, 84, 88, 105, 106, 110, 111], "ζ = 1/6*": [22, 29, 37, 40, 45, 46, 62, 62, 63, 70, 75, 87, 88, 92, 102, 107, 108, 111], "ζ = 1/4*": [27, 34, 35, 36, 41, 41, 59, 66, 67, 68, 84, 84, 91, 94, 94, 105, 109, 112], "ζ = 1/3*": [21, 36, 36, 39, 39, 48, 56, 56, 70, 73, 85, 85, 92, 92, 102, 102, 103, 114], "ζ = 1/2": [22, 28, 37, 42, 43, 48, 51, 55, 68, 80, 81, 87, 87, 93, 100, 103, 106, 115]}, "(0, 0, ζ)": {"ζ = 0": [0, 0, 0, 47, 47, 57, 63, 64, 68, 71, 82, 84, 84, 88, 105, 106, 110, 111], "ζ = 1/8*": [8, 8, 10, 45, 45, 56, 64, 65, 68, 70, 81, 83, 84, 87, 106, 106, 110, 111], "ζ = 1/4*": [17, 17, 20, 42, 42, 53, 67, 67, 68, 70, 81, 81, 81, 85, 107, 107, 110, 110], "ζ = 3/8*": [24, 24, 30, 37, 37, 47, 68, 69, 71, 71, 78, 78, 80, 83, 108, 108, 110, 110], "ζ = 1/2": [31, 31, 31, 31, 40, 40, 68, 68, 75, 75, 75, 75, 81, 81, 109, 109, 109, 109]}}, "density_of_states": {"bin_width_cm-1": 10, "percent_of_modes": [0, 1, 8, 12, 9, 9, 14, 7, 12, 10, 14, 6]}, "mean_frequency_cm-1": 69, "mean_frequency_by_element_cm-1": {"Eu": 70, "Tl": 69}, "debye_temperature_of_the_mean_frequency_K": 133, "widest_gap_cm-1": 0, "zero_point_energy_meV_per_atom": 12.9, "vibrational_free_energy_meV_per_atom": {"50 K": 10, "100 K": -2, "200 K": -41, "298 K": -92, "600 K": -294, "1000 K": -622}, "vibrational_entropy_J_per_K_mol_atoms": {"50 K": 14.4, "100 K": 28.7, "200 K": 45.2, "298 K": 55.0, "600 K": 72.3, "1000 K": 85.0}, "isochoric_heat_capacity_J_per_K_mol_atoms": {"50 K": 17.8, "100 K": 22.7, "200 K": 24.4, "298 K": 24.7, "600 K": 24.9, "1000 K": 24.9}, "isochoric_specific_heat_at_298_K_J_per_g_K": 0.132, "mean_on_site_force_constant_N_per_m": {"Eu": 48, "Tl": 68}, "rms_displacement_along_one_axis_at_298_K_Å": {"Eu": 0.131, "Tl": 0.131}, "rms_displacement_along_one_axis_at_0_K_Å": {"Eu": 0.043, "Tl": 0.04}, "rms_displacement_by_axis_at_298_K_Å": {"Eu": {"c": 0.128, "perpendicular to c": 0.133}, "Tl": {"c": 0.141, "perpendicular to c": 0.127}}}, "structure": {"cell": {"a": 5.083, "c": 8.076}, "sites": [["Eu", "2b", 0, 0, 0.25], ["Tl", "4f", "1/3", "2/3", 0.0487]], "relaxed_in": "r²SCAN", "starting_structure": "a measured one from the Crystallography Open Database"}, "ground_state": {"method": "r²SCAN", "program": "dft", "energy_above_hull_meV_per_atom": 0, "magnetic_order": "antiferromagnetic"}, "notes_on_the_results": {"notes": ["For the interpolation, each force constant is shared among its pair's periodic images, with weights that fall as the seventh power of their distance, and the shares are then adjusted to meet Born and Huang's conditions of rotational invariance and zero stress. That leaves the modes at the superlattice's own wavevectors as they were calculated.", "The zone's boundary is listed only where a wave doubles the cell. The softest mode there has 76% of its kinetic energy on Tl and 24% on Eu, and moves the atoms mostly perpendicular to c.", "The spectrum has no gap wider than 6 cm⁻¹.", "It's calculated as a metal, without LO–TO splitting, so if the real crystal has a gap, the top of each band of modes may be too low.", "The forces are those of its calculated antiferromagnetic order at 0 K.", "The dispersion's lines are in the reciprocal axes of the conventional cell, and run from Γ up to the wave that doubles the primitive cell. A point with * is interpolated, which is least sure for the lowest branches, and can make a real mode imaginary, or an imaginary one real. The moments make some equivalent directions unlike. Each line is only one of those, and its indices don't say which.", "The remaining notes are on the crystal's structure and ground state.", "Learned potentials relaxed some other structures of this formula and put them higher, and DFT didn't calculate them, so one may still be lower."]}, "run_times": {"this_property": ["r²SCAN single point, 26 runs (spin-polarised): from 27 s (12 atoms, 240 k-points) to 5.9 min (24 atoms, 120 k-points) on 16 vCPUs, summing to 65 min.", "phonopy, phonon spectrum and thermal properties from given force constants (6 atoms): 1 s on 4 vCPUs (AMD EPYC).", "phonopy, phonon spectrum and thermal properties from given force constants (6 atoms): 1 s on 1 vCPU (Intel Xeon).", "phonopy, phonon density of states from given force constants (6 atoms): 1 s on 1 vCPU (Intel Xeon).", "phonopy, phonon dispersion from given force constants (6 atoms): 1 s on 1 vCPU (Intel Xeon).", "Together these used 17 vCPU-hours."]}}